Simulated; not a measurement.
{"step": "AlCpCl* → Al(Cp)* + Cl*", "abbreviations": {"Cp": "cyclopentadienyl, C5H5"}, "face": "γ-TiAl(110)", "about": "Part of a network of reactions for the thermal atomic layer deposition of TiAl on itself. The slab was cut from the crystal at rev-vdW-DF2's lattice (a = 2.808, c = 4.064 Å), and is 8.4 Å thick, with its lowest 57% of atoms held and Al outermost. Its indices are those of the usual four-atom cell, whose a is √2 times that one. In rev-vdW-DF2 it had the lowest surface energy, by only 1 to 3%, of 8 endings of 5 low-index faces that aren't polar, each in its smallest cell, at chemical potentials midway between those of the film's equilibria with its two neighbouring solids. In rev-vdW-DF2's tests of this slab with Cl, CO and an adatom, a finer k-mesh than the energies' moved an energy of adsorption by up to 0.02 eV (1.3%), a wider cell (where the site was the same) by 0.02 eV (1.4%), and more held layers by 0.09 eV (6.0%), where the percentages are of those energies' mean size. The film is taken to be this form of the crystal, though it may grow in another, or be amorphous. The clean slab has no moment in rev-vdW-DF2, but r²SCAN+rVV10 has a magnetic state that is 5 meV an atom lower, which isn't used.", "method": "Plane-wave PAW DFT in our DFT code. rev-vdW-DF2 made the structures and vibrations, from starts that learned potentials proposed, and r²SCAN+rVV10, optB88-vdW and RPBE are single points on those structures. optB88-vdW is close kin to rev-vdW-DF2, so their agreement shows little, and RPBE has no dispersion, so it binds large fragments too weakly. A star marks what is adsorbed. Each fragment is alone in its cell on a clean face, where a film that grows is crowded and rough. Energies are electronic, with no zero-point energy unless they say so. The slab is Al48Ti36, with its lowest 48 atoms held, in a cell of 1.37 nm² by 25 Å, with a dipole correction. Its k-mesh is 2×2 shifted for structures and 3×3 for energies, which are extrapolated from a Gaussian smearing of 0.2 eV. Each energy had a search for lower electronic states. rev-vdW-DF2's also tested for a magnet, and the other methods have spin only where it found one. Wavenumbers are with the slab held still, so by the reduced mass the stretch of a bond to one of its atoms is too low, by up to about half where that atom is much the lighter. Reactants and products are each at their lowest found, and apart, from runs that aren't among those timed here. Atoms count as bonded within 1.22 times the sum of their covalent radii plus 0.1 Å, and hollows of different stacking aren't told apart.", "search": "The learned potential PET-MAD began 18 scans and 40 guesses with the bonds half made, and refined the lowest, which it also tried at 24 other places. Another learned potential climbed from 32 copies of the lowest tops. DFT tried 3 of the lowest paths, and a lower one may exist. Moves between sites and conformers are taken to be faster than the step. One calculator jumped between all these structures, which is the likely cause of any warning on its trajectory's energy.", "known_errors": ["Against 15 barriers of small molecules on Ru, Rh, Ir and NiAl, derived from measurements (three are those of functionals that match molecular beams, one of them RPBE), the mean absolute error was 0.41 eV (46% of the mean size) in rev-vdW-DF2, 0.50 (55%) in r²SCAN+rVV10, 0.35 (39%) in optB88-vdW and 0.16 (18%) in RPBE. On average rev-vdW-DF2 put the 7 from the gas 0.56 eV (77%) too low, the 5 splittings on the surface 0.29 eV (31%) too low and the 3 recombinations 0.28 eV (22%) too high. In rev-vdW-DF2, 29 differences between them of over 0.2 eV (0.87 on average) were 58% off, and 86% had the right sign. So rev-vdW-DF2 missed our pass mark (0.2 eV and 25%, with differences under 50% off and 85% right in sign). RPBE met it. Trends between faces are barely tested. No measured case had a halogen, a precursor or a large ligand, or was on Mo or a silicide.", "In all 26 whole reactions that were checked against tabulated enthalpies (of metal halides, carbonyls and RuO₄), all four methods put the way from the gaseous precursor to the film too far uphill, by a mean 1.6 to 1.9 eV a molecule (47% to 57% of the mean size). Their spread doesn't show this error, and how it's shared among the steps is unknown.", "A random 162 steps were searched again on PET-MAD alone, about three times as hard and from another seed. In rev-vdW-DF2 its top was over 0.1 eV lower (about 14% of a typical barrier) in 24, and that much higher in 11. Only 10 of the lower ones were converged saddles that lead to the products, and those were at most 0.5 eV lower.", "As a test of the program alone, VASP made r²SCAN+rVV10 single points on the same structures for 1099 steps of smaller fragments without spin. Its barriers differed from our DFT code's by a mean 0.004 eV (0.6% of their mean size), and by at most 0.03."], "outcome": "The top is a saddle that was converged on DFT's forces, with a negative curvature along its mode. DFT relaxations from its two sides gave the structures before and after it. Those could stop at 0.05 eV/Å, so either may be a shelf and no true minimum.", "top_above_the_reactants_eV": {"rev-vdW-DF2": 0.27, "r²SCAN+rVV10": 0.33, "optB88-vdW": 0.26, "RPBE": 0.26, "range": "0.07 eV, 25% of their mean size (0.07 eV without RPBE)"}, "reaction_energy_eV": {"rev-vdW-DF2": 0.25, "r²SCAN+rVV10": 0.21, "optB88-vdW": 0.28, "RPBE": 0.09, "range": "0.19 eV, 92% of their mean size (0.07 eV without RPBE)", "signs": "agree"}, "rates": {"about": "By transition-state theory, at kT/h over the highest in free energy of the top and the two sides, with no tunnelling, diffusion or count of equivalent paths. Where two fragments meet, a constant is per site, and is to be multiplied by both coverages. The adsorbate's atoms vibrate harmonically on a rigid slab, with imaginary modes and those under 50 cm⁻¹ raised to that, which understates the entropy of what is loosely bound.", "°C": [200, 300, 400], "forward": {"rev-vdW-DF2_zero_point_change_to_the_top_eV": -0.01, "rev-vdW-DF2_prefactor_over_the_top_at_300_°C_per_s": "6.0e+12", "log10_rate_constant_per_s": {"rev-vdW-DF2": [10.0, 10.5, 10.8], "r²SCAN+rVV10": [9.4, 10.0, 10.4], "optB88-vdW": [10.1, 10.6, 10.9], "RPBE": [10.1, 10.6, 10.9], "range": [0.7, 0.6, 0.5], "range_without_RPBE": [0.7, 0.6, 0.5]}}, "backward": {"rev-vdW-DF2_zero_point_change_to_the_top_eV": -0.02, "rev-vdW-DF2_prefactor_over_the_top_at_300_°C_per_s": "2.0e+12", "log10_rate_constant_per_s": {"rev-vdW-DF2": [12.2, 12.3, 12.3], "r²SCAN+rVV10": [11.2, 11.4, 11.5], "optB88-vdW": [12.7, 12.6, 12.6], "RPBE": [10.6, 10.9, 11.2], "range": [2.1, 1.7, 1.4], "range_without_RPBE": [1.5, 1.2, 1.1]}}}, "in_rev-vdW-DF2": {"apart": {"AlCpCl*": "Al to 4 Al and 1 Ti; Cl to 1 Al", "Al(Cp)*": "Al to 4 Al and 1 Ti", "Cl*": "Cl to 2 Al"}, "along_the_path": {"before": {"eV_against_the_top_on_the_structures_mesh": -0.27, "parting_Al1–Cl12_Å": 2.39, "bonded": "Al to 4 Al and 1 Ti; Cl to 1 Al"}, "top": {"eV_against_the_top_on_the_structures_mesh": 0.0, "parting_Al1–Cl12_Å": 3.43, "bonded": "Al to 4 Al and 1 Ti; Cl to 2 Al"}, "after": {"eV_against_the_top_on_the_structures_mesh": -0.02, "parting_Al1–Cl12_Å": 3.7, "bonded": "Al to 4 Al and 1 Ti; Cl to 2 Al"}}, "at_the_top": {"bonds_to_the_slab_Å": {"Al1–Ti(s)": [2.51], "Al1–Al(s)": [2.76, 2.77, 2.86, 2.87], "Cl12–Al(s)": [2.31, 2.81]}, "own_bonds_Å": {"C2–C4": 1.4, "Al1–C6": 2.06, "C4–C6": 1.46, "C6–C8": 1.45, "C2–C10": 1.43, "C8–C10": 1.4}, "bader_charge_e": -1.14, "bader_charges_e": {"Al1": 0.4, "C2": -0.09, "C4": -0.13, "C6": -0.52, "C8": -0.12, "C10": -0.1, "Cl12": -0.85}, "work_function_eV": {"clean": 4.29, "with_it": 4.21}, "d_band_centre_of_the_bonded_atoms_when_clean_eV": 1.13, "largest_move_of_a_slab_atom_Å": 0.18, "wavenumbers_cm-1": "49i 39 51 65 79 107 111 163 197 214 226 432 584 635 743 753 766 819 820 858 882 976 980 1047 1056 1099 1234 1301 1363 1397 1452 3082 3112 3122 3133 3141", "structure_Å": "Al1 0.00 0.00 1.17; C2 -2.66 0.55 2.87; H3 -3.57 1.12 2.74; C4 -1.38 1.08 3.07; H5 -1.13 2.13 3.15; C6 -0.44 -0.02 3.18; H7 0.52 0.03 3.70; C8 -1.23 -1.24 3.08; H9 -0.83 -2.25 3.17; C10 -2.56 -0.88 2.88; H11 -3.40 -1.57 2.76; Cl12 2.06 -2.55 2.16; Ti(s) -0.06 -0.16 -1.33; Al(s) 2.16 1.25 0.00; Al(s) -2.18 1.26 0.01; Al(s) -2.12 -1.56 0.02; Al(s) 2.17 -1.52 0.10; Al(s) 2.05 -4.38 0.02"}}, "run_times": ["a search for a fragment's poses with the learned potential PET-MAD (96 atoms): 822 s on 16 vCPUs (AMD EPYC).", "a search for a step's saddles with the learned potential PET-MAD (96 atoms): 967 s on 16 vCPUs (Intel Xeon).", "rev-vdW-DF2 search for a saddle and its ends in our DFT code, with the learned potential PET-MAD choosing the steps, 2 runs (96 atoms): 402 to 477 s each on 16 vCPUs (AMD EPYC).", "rev-vdW-DF2 relaxation of a slab in our DFT code (84 atoms): 24 s on 16 vCPUs (AMD EPYC).", "rev-vdW-DF2 single point on a slab in our DFT code, with a search for lower electronic states, 3 runs (84 to 96 atoms): 22 to 260 s each on 16 vCPUs (AMD EPYC).", "r²SCAN+rVV10 single point on a slab in our DFT code, with a search for lower electronic states, 2 runs (84 to 96 atoms): 85 to 583 s each on 16 vCPUs (AMD EPYC, Intel Xeon).", "optB88-vdW single point on a slab in our DFT code, with a search for lower electronic states, 2 runs (84 to 96 atoms): 35 to 142 s each on 16 vCPUs (AMD EPYC, Intel Xeon).", "RPBE single point on a slab in our DFT code, with a search for lower electronic states, 2 runs (84 to 96 atoms): 26 to 37 s each on 16 vCPUs (AMD EPYC).", "searches for saddles and their ends with a learned potential, and not DFT (96 atoms): 25 s on one shared H100.", "rev-vdW-DF2 force constants of an adsorbate by finite differences in our DFT code, 2 runs (96 atoms): 462 to 740 s each on 16 vCPUs (AMD EPYC, Intel Xeon)."]}